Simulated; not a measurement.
{"formula": "PbAlO(BO3)", "space_group": "Pnma", "property": "the bulk modulus, at the volume where the RPA's energy is least", "method": {"name": "the RPA on the bulk modulus, starting from the crystal as relaxed in r²SCAN", "program": "VASP 6.6.1; our DFT code", "by_quantity": ["bulk modulus: RPA; Reuss's bound; only a stand-in for this quantity"], "in_general": "Exact exchange plus correlation in the random-phase approximation (RPA), on r²SCAN's orbitals (usually PBEsol's with Na), at five volumes, without vibrations. The ground state's method gives the curve's shape. Against measurements listed by Goldzak et al. (2022) and Levämäki et al. (2014), it missed on average by 2% for seven simple insulators, 4% for ten nonmagnetic transition metals and 7% for five soft metals. r²SCAN missed by 3, 8 and 6%. VASP gives the exchange and correlation energies, or our DFT code for a soft metal, and the other repeats them only in a separate check. Our own scripts choose the cells, combine and extrapolate the runs, and fit the curve.", "caveats": ["The error is judged from the energies' scatter and their changes with the settings, and from the error of the volume, on which a modulus depends steeply. It leaves out the RPA's own error."]}, "notes": ["VASP calculated the energy by the RPA, with exact exchange, on r²SCAN's orbitals, at 9.50, 10.50, 11.60, 12.82 and 14.17 Å³ per atom. The cell's shape changes as it does under a slight pressure in r²SCAN. At each volume, r²SCAN relaxed the atoms.", "The error is judged from the energies' scatter and their changes with the settings, and from the error of the volume, on which a modulus depends steeply. It leaves out the RPA's own error. The calculations went as far as 12 k-points, with reduced cutoffs on the finest mesh."], "structure": {"cell": {"a": 7.026, "b": 5.747, "c": 8.044}, "sites": [["Pb", "4c", 0.0688, 0.25, 0.362], ["Al", "4a", 0, 0, 0], ["B", "4c", 0.271, 0.25, 0.7571], ["O", "4c", 0.1642, 0.25, 0.9005], ["O", "4c", 0.4022, 0.25, 0.3888], ["O", "8d", 0.1729, 0.5437, 0.1842]], "relaxed_in": "r²SCAN", "starting_structure": "a measured one from the Crystallography Open Database"}, "values": {"bulk_modulus_by_the_RPA_in_GPa": "78 (Reuss's bound; only a stand-in for this quantity)"}, "notes_on_the_results": {"notes": ["Bulk modulus by the RPA: 78 ± 7 GPa, at zero pressure and without vibrations. That is at 11.55 Å³ per atom, where its energy is least.", "From the same cells r²SCAN gives 78 GPa, at its own 11.60 Å³ per atom.", "Both methods' values here are for a cell whose shape is free, which is Reuss's bound. This crystal yields unevenly, so in r²SCAN Hill's mean, which a ground state's stiffness gives, is about 12% higher. That difference comes from the definition, and not from the method.", "At those volumes the RPA's energy lies 159, 28, 0, 24 and 99 meV per atom above the lowest of them, and r²SCAN's figures are 166, 33, 0, 26 and 102.", "r²SCAN's curve is scaled and tilted to fit the RPA's energies, which scatter about it by 1.7 meV per atom. The symmetry is kept, so nothing here tests whether the crystal is stable.", "The exact exchange has a correction for the frozen outer core of Al and Pb, from separate runs with and without those shells in the valence."], "on_the_method": {"uncertainty_of_the_calculation": {"bulk modulus": "6.8 GPa"}}}, "run_times": {"this_calculation": ["Our DFT code, r²SCAN relaxation in a fixed cell, 8 runs (28 atoms, 120 k-points): from 15 s (3 steps) to 47 s (7 steps) on 16 vCPUs (AMD EPYC), summing to 4.0 min."]}}